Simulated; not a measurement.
{"formula": "ZrS3", "space_group": "P2_1/m", "property": "relaxed structure and ground state", "method": {"name": "r²SCAN", "program": "dft", "in_general": "The crystal is relaxed with density functional theory in a plane-wave PAW code, using r²SCAN, a meta-GGA functional, with spin. DFT starts from a learned potential's guess (PET-MAD or PET-OMat) where that lies near the starting structure, and from the starting structure too where the guess goes far. A few collinear magnetic orders are tried wherever a moment survives, and the relaxation keeps the starting symmetry unless such an order lowers it. All this is at 0 K, for perfectly ordered crystals, without zero-point energy, spin–orbit coupling, a Hubbard U or long-range dispersion forces."}, "structure": {"cell": {"a": 5.185, "b": 3.65, "c": 9.248, "beta": 97.44}, "sites": [["Zr", "2e", 0.2152, 0.25, 0.3492], ["S", "2e", 0.0242, 0.25, 0.8217], ["S", "2e", 0.6257, 0.25, 0.8223], ["S", "2e", 0.7377, 0.25, 0.4472]], "relaxed_in": "r²SCAN", "starting_structure": "a calculated one from the Materials Project", "before_relaxation": {"space_group": "P2_1/m", "cell": {"a": 5.178, "b": 3.652, "c": 9.198, "beta": 97.42}, "sites": [["Zr", "2e", 0.2152, 0.25, 0.3482], ["S", "2e", 0.0234, 0.25, 0.8238], ["S", "2e", 0.6257, 0.25, 0.8241], ["S", "2e", 0.7379, 0.25, 0.4472]]}}, "values": {"volume_Å3_per_atom": 21.69, "density_g_per_cm3": 3.59, "formation_energy_eV_per_atom": -1.418, "cohesive_energy_eV_per_atom": 5.06, "band_gap_eV": 1.49, "least_direct_gap_eV": 1.53, "magnetic_order": "none"}, "notes_on_the_results": {"notes": ["Relaxed ZrS₃: space group P2_1/m, 8 atoms in the primitive cell, 21.69 Å³ per atom, 3.59 g/cm³", "Neighbours: Zr has 8 S (2 at 2.61, 4 at 2.62 and 2 at 2.74 Å). S1 has 1 S at 2.07 Å and 2 Zr at 2.62 Å. S2 has 1 S at 2.07 Å and 2 Zr at 2.62 Å. S3 has 4 Zr (2 at 2.61 and 2 at 2.74 Å). The shortest Zr–Zr distance is 3.65 Å.", "The strongest bonds, judged by their lengths, form layers, and the shortest contact between those is S–S at 3.81 Å.", "Formation energy: −1.418 eV per atom, from ω-Zr (space group P6/mmm, lower in r²SCAN than its usual form) and orthorhombic S₈ (space group Fddd).", "Magnetism: no moments survive from a start with parallel spins.", "Band gap (r²SCAN): 1.49 eV, indirect, from a point near k = (0.21, 0, −0.01) to the zone-boundary point k = (0, 0, 0.5). The least direct gap is 1.53 eV, at the zone-boundary point k = (0, 0, 0.5). Here k is in the reciprocal axes of the conventional cell."]}, "run_times": {"this_calculation": ["r²SCAN single point (8 atoms, 60 k-points, spin-polarised): 6 s on 4 vCPUs (AMD EPYC).", "r²SCAN relaxation (8 atoms, 60 k-points, 6 steps): 13 s on 4 vCPUs (AMD EPYC).", "r²SCAN relaxation (8 atoms, 210 k-points, 2 steps): 5 s on 16 vCPUs (AMD EPYC).", "r²SCAN single point with band energies, 2 runs (8 atoms, 60 k-points): 5 s (bands at 33 k-points) and 8 s (bands at 116 k-points) on 4 vCPUs (AMD EPYC).", "Together these used 3.5 vCPU-minutes."]}}